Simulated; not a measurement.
{"formula": "Ca2Mg6Ge3", "space_group": "P-62m", "property": "relaxed structure and formation energy", "method": {"name": "r²SCAN", "program": "dft", "known_error": "On alloys and other crystals with few anions or none in our tests, it missed measured formation enthalpies by 0.05 eV per atom and volumes by 1.5% on average. Its competing phases and elements may have used any of our builds. Put on one zero, their energies agreed within 0.13 meV per atom in nine of ten, but about one magnetic run in fifty ended in another state."}, "notes": ["A learned potential took the relaxation's first steps, and DFT finished it. No distortion of lower symmetry was looked for, except any that an order of spins or orbitals brings, so the crystal may be unstable against one.", "The hull is built from a list of measured and predicted phases of these elements, in the same method. Most of those were relaxed by a learned potential and then loosely by DFT, which in a few left the potential's cell as it was.", "The states at the Fermi level are averaged over about 0.1 eV.", "A label such as Mg1 counts that element's sites, in the structure's order.", "The formation energy is relative to fcc Ca, hcp Mg and diamond Ge.", "Our list of phases has no other structure of this formula, so none was compared."], "structure": {"cell": {"a": 8.196, "c": 4.47}, "sites": [["Ca", "2c", "1/3", "2/3", 0], ["Mg", "3f", 0.208, 0, 0], ["Mg", "3g", 0.703, 0, 0.5], ["Ge", "3g", 0.3773, 0, 0.5]], "relaxed_in": "r²SCAN", "before_relaxation": {"source": "a calculated one from the Open Quantum Materials Database", "space_group": "P-62m", "cell": {"a": 8.224, "c": 4.483}, "sites": [["Ca", "2c", "1/3", "2/3", 0], ["Mg", "3f", 0.2075, 0, 0], ["Mg", "3g", 0.7069, 0, 0.5], ["Ge", "3g", 0.3808, 0, 0.5]]}}, "values": {"formation_energy_eV_per_atom": -0.337, "energy_above_hull_meV_per_atom": 119, "cohesive_energy_eV_per_atom": 2.71, "band_gap_eV": 0.0, "states_at_fermi_level_per_eV_per_atom": 0.28, "unenhanced_sommerfeld_coefficient_mJ_per_K2_per_mol_of_atoms": 0.65, "density_g_per_cm3": 2.83, "volume_Å3_per_atom": 23.64, "magnetic_order": "none", "dimensions_of_bonding": 3, "is_polar": false, "nearest_neighbours_Å": {"Mg–Ge": 2.63, "Ca–Mg": 3.37}, "neighbours": {"Ca": "9 Mg (3 at 3.37 and 6 at 3.66 Å) and 6 Ge at 3.41 Å", "Mg1": "2 Ge at 2.63 Å (116° apart), 6 Mg (2 at 2.95 and 4 at 3.11 Å) and 2 Ca at 3.37 Å", "Mg2": "3 Ge (1 at 2.67 and 2 at 2.82 Å), 4 Mg at 3.11 Å and 4 Ca at 3.66 Å", "Ge": "5 Mg (2 at 2.63, 1 at 2.67 and 2 at 2.82 Å) and 4 Ca at 3.41 Å"}, "lowest_mixture_of_other_formulas": [{"formula": "CaMgGe", "space_group": "Pnma", "share_of_atoms": 0.545, "formation_energy_eV_per_atom": -0.661, "structure_is_from": "the Materials Project"}, {"formula": "Mg2Ge", "space_group": "Fm-3m", "share_of_atoms": 0.273, "formation_energy_eV_per_atom": -0.351, "structure_is_from": "the Materials Project"}, {"formula": "Mg", "share_of_atoms": 0.182}], "energy_above_that_mixture_meV_per_atom": 119}, "notes_on_the_results": {"notes": ["No moments survive from a start with parallel spins.", "Its electrons could fill whole bands, but these overlap the next by at least 1.81 eV."]}, "run_times": {"relaxation_and_ground_state": ["The learned potential PET-MAD, first guess at the structure, which DFT may not use (11 atoms): 10 s on 4 vCPUs (AMD EPYC).", "r²SCAN single point, 4 runs (11 atoms): from 18 s (200 k-points, light settings) to 37 s (200 k-points, spin-polarised, light settings) on 4 vCPUs (Intel Xeon), summing to 2.0 min.", "r²SCAN relaxation (11 atoms, 225 k-points, 4 steps): 9 s on 16 vCPUs (Intel Xeon).", "r²SCAN single point with band energies (11 atoms, 225 k-points, bands at 98 k-points): 12 s on 16 vCPUs (AMD EPYC).", "Together these used 14 vCPU-minutes."]}}